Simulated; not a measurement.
{"formula": "MnNpO4(OH)2", "space_group": "P-1", "property": "Mössbauer parameters", "of": {"nucleus": "237Np"}, "method": {"name": "r²SCAN", "program": "dft", "known_error": "In our tests its isomer shifts missed 6 measured ones by 6 mm/s on average, of a range of 92."}, "notes": ["The parameters are for atoms at rest. They are calculated with harder PAW data than usual. Velocities are for the γ ray of 59.54 keV. They are calculated without the U, on the structure and in the magnetic order that r²SCAN+U gave. The coupling is eQVzz, for the ground level's tabulated quadrupole moment Q of +3886 mb (Stone, IAEA, INDC(NDS)-0833, 2021).", "The isomer shift is against NpAl₂, from the density at the nucleus by a straight line that is fitted to the measured shifts of 6 sites. So few sites, of which only one is in a metal, make the known error itself unsure. The one of Np(VI) was missed by 16 mm/s when it was left out of the fit. We haven't compared this nucleus's calculated couplings with measured ones.", "Spin–orbit coupling is left out, which can move the gradients at and beside Np. In our tests it moved some heavy elements' by next to nothing, and Bi's in Bi₂Se₃ by over half.", "The gradients are those of the magnetic state, whose order, uneven filling of the orbitals or slight distortion can give a site a gradient or an asymmetry that the structure's symmetry forbids.", "The remaining notes are on the crystal's structure and ground state.", "In our tests on oxides, the gap in r²SCAN with a U missed measured ones by 0.5 eV on average, and was about as often too wide as too narrow.", "With spin–orbit coupling a gap in r²SCAN+U is usually too narrow, so it needn't be nearer the real one than the gap without.", "r²SCAN+U can choose the wrong magnetic order, or give one to a crystal that really has none."], "caution": "The crystal's structure or ground state is in some doubt; see the notes after the results.", "values": {"sites": {"Np": {"isomer_shift_mm_per_s": -75, "quadrupole_coupling_mm_per_s": null}}}, "structure": {"cell": {"a": 4.944, "b": 5.013, "c": 5.53, "alpha": 64.32, "beta": 65.88, "gamma": 66.29}, "sites": [["Mn", "1a", 0, 0, 0], ["Np", "1h", 0.5, 0.5, 0.5], ["O", "2i", 0.0682, 0.7768, 0.7661], ["O", "2i", 0.2759, 0.5725, 0.2737], ["O", "2i", 0.3602, 0.1293, 0.7583], ["H", "2i", 0.1222, 0.2511, 0.2176]], "relaxed_in": "r²SCAN+U (U = 1.7 eV on Mn and 1 eV on Np)", "starting_structure": "a calculated one from the Alexandria database"}, "ground_state": {"method": "r²SCAN+U", "program": "dft", "energy_above_hull_meV_per_atom": 100, "magnetic_order": "ferromagnetic"}, "notes_on_the_results": {"notes": ["At Np the calculation gives a quadrupole coupling eQVzz of +175.36 mm/s, from Vzz = +89.6 towards a neighbouring O and η = 0.39, with Vzz in 10²¹ V/m².", "No quadrupole coupling is given as a value, since the f shell may be partly filled, and this calculation can't be relied on for which of its orbitals are filled.", "No hyperfine field is given, since at Np it usually comes mostly from the 5f electrons' orbital moment, which needs spin–orbit coupling.", "The remaining notes are on the crystal's structure and ground state.", "The electrons with a U may settle in several states, and this is the lowest that a search found in this cell."]}, "run_times": {"this_property": ["r²SCAN single point (10 atoms, 80 k-points, spin-polarised): 34 s on 4 vCPUs (Intel Xeon).", "r²SCAN single point (10 atoms, 392 k-points, spin-polarised): 34 s on 16 vCPUs (Intel Xeon).", "r²SCAN single point with electric field gradients (10 atoms, 392 k-points, spin-polarised, 800 eV cutoff): 96 s on 16 vCPUs (Intel Xeon).", "Together these used 37 vCPU-minutes."]}}